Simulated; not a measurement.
{"title": "On bare rutile SnO₂(110), one Sn atom takes 1 CF₃COO", "sort": "removal by an acid", "process": "A model of a step in thermal atomic layer etching. Materials and reagents are varied systematically, so this pair needn't be a known or workable etch.", "surface": "bare rutile SnO₂(110). The reacting atom is one of the top Sn atoms, chosen for its low coordination. It starts with 5 O as neighbours.", "notation": "Each energy is that of its equation's right side less the left, so it's negative where energy is released. What isn't in square brackets is a gas.", "series": [{"series": "On oxides, a metal atom takes 1 CF₃COO", "what_changes": "the surface", "here": "bare rutile SnO₂(110)"}, {"series": "On the (110) face of a rutile dioxide, a metal atom takes 1 CF₃COO", "what_changes": "the compound", "here": "SnO₂"}, {"series": "On bare rutile SnO₂(110), one Sn atom takes 1 of an anionic ligand", "what_changes": "the ligand", "here": "CF₃COO"}, {"series": "On bare rutile SnO₂(110), one Sn atom takes one CF₃COO after another", "what_changes": "their number", "here": 1}], "method": {"slab": "The slab was cut from the bulk crystal, with 4 trilayers, of which the lowest 2 are held. Its back is bare and relaxed. For this record DFT relaxed all but the 72 held atoms of the slab's 144 (Sn₄₈O₉₆), in a periodic cell of 11.71 by 11.71 Å at 70° (1.29 nm²) that is 32.5 Å high.", "dft": "Plane-wave PAW DFT in our DFT code, with a cutoff of 570 eV (around which the plane waves fade out), the Γ point alone, Gaussian smearing of 0.02 eV and a dipole correction. Each gas is one molecule in a box, at the same cutoff. Structures were converged on r²SCAN+rVV10's own forces, to 0.03 eV/Å unless a doubt says otherwise, by our optimiser, in which a learned potential only chooses the next point. Each energy is then a single point with a search for lower electronic states, magnetic ones included. The values in HSE06-D3(BJ), rev-vdW-DF2, RPBE and ωB97M-V are such single points on r²SCAN+rVV10's structures, and not those methods' own minima or saddles. RPBE has no dispersion term, so can put a state that dispersion binds, as it does a large adsorbed molecule, far too high.", "search": "Each changed surface was searched with the potential PET-MAD-S 1.6, learned from r²SCAN without spin, with D3(BJ) added, in 432 relaxations from random starts, short hot dynamics, ligands placed anew, hops of anions and hops of protons. Only forms in which every ligand is whole and bonded to the reacting atom, and no other metal atom has moved by over 1.6 Å, were counted. Those counts include a deeper search, from new starts and with more moves of anions, for the surface with 1 CF₃COO on its Sn atom and 1 H on its O atoms. Molecules' shapes and spins were searched with the learned potential OrbMol-v2. DFT relaxed the lowest one or few of each, and its own lowest is given. A lower form may exist."}, "known_errors": ["This sort missed our check against whether acetylacetone etches oxide powders continuously, a little or not at all, which tests only an order. Over 9 cases, the energy of an atom's whole removal from one flat face in r²SCAN+rVV10 put 7 of 20 like pairs (35%) in the measured order, where the mark was 75% and chance gives 50%. So these energies alone don't tell which oxides an acid etches. No other acid was tested. Split afterwards, 4 of 6 pairs of one valence were right, but only 3 of the other 14. The likely reason is that these energies lack the entropy of the gas that is used up, and so favour a metal that takes more ligands.", "A search with twice the effort and another seed led DFT to a form of one of the changed surfaces over 0.1 eV lower in 11 of 46 repeated cases (by up to 1.33 eV). Those repeats were made without any deeper search. On halides, slabs with 1.5 to 2.1 times the atoms changed 12 cases' energies by 0.076 eV on average (2.1% of their mean size), and by at most 0.22. VASP, on the same structures and where it found the same total moments, changed 26 cases' energies by 0.035 eV on average (1.3% of their mean size), and by at most 0.18. A finer k-mesh changed 24 cases' energies by 0.007 eV on average (0.2% of their mean size), and by at most 0.08.", "With two or more ligands on the atom, one search alone can miss a far lower form. ", "Molecules and crystals passed our check of the changes between like cases, against measured or tabulated enthalpies, which include the vibrations that these energies lack. r²SCAN+rVV10's mean errors, with their shares of the enthalpies' mean size, were 0.17 eV (5%) for 19 sublimations of halides, 0.10 eV (9%) for 13 gaseous dimers and adducts, 0.31 eV (33%) for 9 gas reactions that each exchange two to four F for Cl (half of it from InF₃ alone) and 0.33 eV (35%) for 4 reactions that form gaseous acetylacetonates. In the first two groups its values mostly lie above the enthalpies. On r²SCAN+rVV10's structures the four shares were 4, 8, 50 and 52% in HSE06-D3(BJ); 11, 10, 39 and 46% in rev-vdW-DF2; 43, 42, 41 and 53% in RPBE; 4, 5, 35 and 24% in ωB97M-V.", "Energies are electronic ones, extrapolated to no smearing, with no zero-point, thermal or entropy terms and no spin–orbit coupling. They hold for this slab and coverage, and the slab's size wasn't varied for this case.", "These are differences between minima. No barrier was calculated, nor any decomposition of the ligands, and each gas is the one written molecule, though some would condense or form larger ones."], "doubts": ["Binding on this face changes with the number of layers. On the bare slab, split water is bound about 0.1 eV (6%) more weakly than with five or six."], "values": [{"quantity": "energy to take up the last ligand from its acid", "definition": "[the starting surface] + CF₃COOH → [the surface with 1 CF₃COO on its Sn atom and 1 H on its O atoms]", "eV": {"r²SCAN+rVV10": -3.15, "HSE06-D3(BJ)": -3.02, "rev-vdW-DF2": -2.6, "RPBE": -1.61, "ωB97M-V": -3.26}, "agreement": "The 4 methods with dispersion agree on the sign, and span 0.66 eV, or 21% of r²SCAN+rVV10's value. RPBE, without dispersion, has the same sign as r²SCAN+rVV10."}], "states": {"about": "All of these are r²SCAN+rVV10's, unless a key names another method. An atom's number is its place in the cell, and a bonded neighbour is any atom within about 1.3 times the sum of the covalent radii. A slab's gap and edges are those of the whole thin slab at its k-points, surface states and underside included, so they aren't the material's own. The dipole is the whole cell's, and is positive where its positive end is on top. Numbers differ from state to state. Positions are those of the reacting atom, its ligands and their bonded neighbours, or of the atoms around a vacancy, with the vacuum along +z.", "each": [{"state": "the starting surface", "formula": "Sn₄₈O₉₆", "bonded_neighbours_Å": {"Sn116": "O104 1.98, O127 2.05, O128 2.05, O134 2.05, O133 2.05"}, "bonds_that_tie_it_to_the_surface_Å": {"Sn116": [1.98, 2.05, 2.05, 2.05, 2.05]}, "bader_charges_e": {"Sn116": 2.53}, "gap_eV": {"r²SCAN+rVV10": 1.44, "HSE06-D3(BJ)": 2.43}, "band_edges_from_the_vacuum_eV": {"r²SCAN+rVV10": {"highest_filled": -7.84, "lowest_empty": -6.4}, "HSE06-D3(BJ)": {"highest_filled": -8.65, "lowest_empty": -6.22}}, "dipole_e_Å": -0.02, "positions_Å": "O104 12.41 4.58 15.33; Sn116 12.40 4.58 17.31; O127 10.38 4.69 17.60; O128 13.00 6.52 17.60; O133 11.81 2.64 17.60; O134 14.43 4.48 17.60"}, {"state": "the surface with 1 CF₃COO on its Sn atom and 1 H on its O atoms", "formula": "Sn₄₈C₂HO₉₈F₃", "other_starts_relaxed_by_dft_lie_higher_by_eV": [0.0, 0.08], "bonded_neighbours_Å": {"Sn116": "O133 2.04, O104 2.04, O134 2.06, O127 2.06, O128 2.08, O145 2.16", "H152": "O143 0.96"}, "bonds_that_tie_it_to_the_surface_Å": {"Sn116": [2.04, 2.04, 2.06, 2.06, 2.08]}, "ligands'_bonds_to_metal_atoms_Å": ["CF₃COO: O145–Sn116 2.16, O151–Sn115 2.16"], "rise_from_its_starting_place_Å": 0.09, "bader_charges_e": {"Sn116": 2.61, "O145": -1.24, "O151": -1.22, "sum over the ligands": -0.69}, "gap_eV": {"r²SCAN+rVV10": 1.5, "HSE06-D3(BJ)": 2.49}, "band_edges_from_the_vacuum_eV": {"r²SCAN+rVV10": {"highest_filled": -7.59, "lowest_empty": -6.09}, "HSE06-D3(BJ)": {"highest_filled": -8.41, "lowest_empty": -5.92}}, "dipole_e_Å": 0.18, "positions_Å": "O104 12.43 4.60 15.36; Sn115 9.79 2.76 17.41; Sn116 12.40 4.56 17.40; O127 10.35 4.75 17.31; O128 12.99 6.55 17.58; O133 11.83 2.61 17.35; O134 14.44 4.50 17.59; O143 10.47 7.33 18.87; O145 11.94 4.45 19.51; C146 10.96 3.84 20.03; C147 10.77 4.18 21.53; F148 11.89 3.99 22.21; F149 10.46 5.50 21.60; F150 9.79 3.49 22.08; O151 10.11 3.08 19.53; H152 10.70 6.98 19.73"}, {"state": "CF₃COOH", "formula": "C₂HO₂F₃", "bonded_neighbours_Å": {"H1": "O2 0.97"}, "bader_charges_e": {"H1": 0.61, "O8": -1.18}}]}, "run_times": ["r²SCAN+rVV10 relaxation in our DFT code, with the learned potential PET-MAD choosing the steps, 4 runs (144 to 152 atoms): 77 to 929 s each on 16 vCPUs (AMD EPYC, Intel Xeon).", "r²SCAN+rVV10 single point in our DFT code, with a search for lower electronic states, 4 runs (144 to 152 atoms): 75 to 693 s each on 16 vCPUs (AMD EPYC, Intel Xeon).", "search for low forms with the learned potential PET-MAD and D3(BJ), 4 runs (147 to 152 atoms): 1,850 to 3,445 s each on 16 vCPUs (AMD EPYC, Intel Xeon).", "search for low forms with the learned potential PET-MAD and D3(BJ) (144 atoms): 1,638 s on 32 vCPUs (Intel Xeon).", "rev-vdW-DF2 single point in our DFT code, with a search for lower electronic states, 2 runs (144 to 152 atoms): 55 to 327 s each on 16 vCPUs (AMD EPYC, Intel Xeon).", "RPBE single point in our DFT code, with a search for lower electronic states, 2 runs (144 to 152 atoms): 53 to 123 s each on 16 vCPUs (AMD EPYC, Intel Xeon).", "HSE06-D3(BJ) single point in our DFT code, with a search for lower electronic states (144 atoms): 14 s on one H200.", "ωB97M-V single point in our DFT code, with a search for lower electronic states (144 atoms): 31 s on one H200.", "HSE06-D3(BJ) single point in our DFT code, with a search for lower electronic states (152 atoms): 1,384 s on 16 vCPUs (Intel Xeon).", "ωB97M-V single point in our DFT code, with a search for lower electronic states (152 atoms): 1,748 s on 16 vCPUs (AMD EPYC).", "search for a molecule's low forms with the learned potential OrbMol-v2 (8 atoms): 22 s on 8 vCPUs (AMD EPYC).", "r²SCAN+rVV10 relaxation of a molecule in our DFT code, with the learned potential OrbMol-v2 choosing the steps (8 atoms): 20 s on 16 vCPUs (AMD EPYC).", "r²SCAN+rVV10 single point of a molecule in our DFT code, with a search for lower electronic states (8 atoms): 38 s on 8 vCPUs (AMD EPYC).", "rev-vdW-DF2 single point of a molecule in our DFT code, with a search for lower electronic states (8 atoms): 27 s on 8 vCPUs (AMD EPYC).", "RPBE single point of a molecule in our DFT code, with a search for lower electronic states (8 atoms): 14 s on 8 vCPUs (AMD EPYC).", "HSE06-D3(BJ) single point of a molecule in our DFT code, with a search for lower electronic states (8 atoms): 15 s on one H200.", "ωB97M-V single point of a molecule in our DFT code, with a search for lower electronic states (8 atoms): 19 s on one H200."]}